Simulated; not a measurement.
{"formula": "Fe4OF7", "space_group": "P2_1", "property": "Bader charges", "method": {"name": "r²SCAN+U (U = 2.5 eV on Fe), with Bader's analysis of the density", "program": "our DFT code", "known_error": "In our tests on over 100 crystals, our DFT code's and VASP's mean charges of an element differed by 0.01 e in the median, and by about 0.3 e at most, in perchlorates, where our DFT code's match a calculation with all the electrons."}, "notes": ["Sites are numbered by element in the order of the structure's list, and are given only where an element's atoms differ by 0.05 e or more.", "A Bader charge is not an oxidation state: in a salt it's usually smaller, and in an alloy it also counts how the atoms share the space.", "Our own script averages the atoms' charges, and gives any maximum of the density on a bond between two like atoms of a non-metal or metalloid to those atoms.", "The remaining notes are on the crystal's structure and ground state.", "In our tests on five chlorides and bromides, the gap in r²SCAN with a U was up to 1.5 eV too narrow. We have tested no fluoride, whose gap may be several eV too narrow.", "r²SCAN+U can choose the wrong magnetic order, or give one to a crystal that really has none."], "structure": {"cell": {"a": 5.709, "b": 4.702, "c": 10.786, "beta": 99.1}, "sites": [["Fe", "2a", 0.016, 0, 0.2552], ["Fe", "2a", 0.243, 0.4733, 0.4901], ["Fe", "2a", 0.2463, 0.9895, 0.9936], ["Fe", "2a", 0.4806, 0.4653, 0.2546], ["O", "2a", 0.2409, 0.2925, 0.3171], ["F", "2a", 0.0304, 0.7932, 0.4282], ["F", "2a", 0.0371, 0.6678, 0.9304], ["F", "2a", 0.2348, 0.1844, 0.8157], ["F", "2a", 0.2711, 0.6955, 0.6735], ["F", "2a", 0.2839, 0.78, 0.1695], ["F", "2a", 0.4657, 0.1933, 0.5855], ["F", "2a", 0.468, 0.2911, 0.0804]], "relaxed_in": "r²SCAN+U (U = 2.5 eV on Fe)", "starting_structure": "a calculated one from the Alexandria database"}, "values": {"mean_charges_e": {"Fe": 1.7, "O": -1.21, "F": -0.8}, "charges_of_unlike_sites_e": {"Fe1": 1.58, "Fe2": 1.59, "Fe3": 1.61, "Fe4": 2.01}, "mean_basin_volumes_Å3": {"Fe": 9.3, "O": 14.3, "F": 13.1}}, "ground_state": {"method": "r²SCAN+U", "program": "our DFT code", "energy_above_hull_meV_per_atom": 35, "magnetic_order": "antiferromagnetic"}, "run_times": {"this_property": ["Our DFT code, r²SCAN+U single point with Bader charges (48 atoms, 84 k-points, spin-polarised): 5.7 min on 16 vCPUs (AMD EPYC)."]}}